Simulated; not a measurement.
{"formula": "Fe5Si3", "space_group": "Cmmm", "property": "altermagnetism and spin splitting", "method": {"name": "r²SCAN", "program": "dft", "known_error": "Its classing of a given order agreed with a second analysis for all 137 antiferromagnets in our tests, so it is as sure as the calculated order and structure."}, "notes": ["In the calculated order, spins are parallel out to 3.87 Å, and opposed in all of the Fe3–Fe3 pairs at 3.90 Å and in none of the Fe1–Fe3 pairs at 4.53 Å. An element's sites are numbered as they come in the structure. The real crystal's pattern can be another.", "The remaining notes are on the crystal's structure and ground state.", "r²SCAN puts the magnetic metals Cr, Fe and Co too low in energy beside many of their compounds, so one that has been made can seem unstable, most of all where that element is among its competing phases.", "r²SCAN can give a metal moments that are too large, or that the real one lacks, and can choose the wrong order."], "caution": "The crystal's structure or ground state is in some doubt; see the notes after the results.", "structure": {"cell": {"a": 5.525, "b": 7.798, "c": 3.872}, "sites": [["Fe", "2a", 0, 0, 0], ["Fe", "4e", 0.25, 0.25, 0], ["Fe", "4h", 0.2584, 0, 0.5], ["Si", "2b", 0.5, 0, 0], ["Si", "4j", 0, 0.2431, 0.5]], "relaxed_in": "r²SCAN", "starting_structure": "a calculated one from the Alexandria database"}, "values": {"is_altermagnet": false, "largest_spin_moment_within_a_sphere_μB": 2.87}, "measured": ["Measured on Fe5Si3 (Mn5Si3 type, P63/mcm): ordered moment 1.05 μB (for Fe, one of two inequivalent Fe sites).", "Measured on Fe5Si3 (Mn5Si3 type, P63/mcm): ordered moment 1.55 μB (for Fe, other of two inequivalent Fe sites).", "Measured on Fe5Si3 (D8_8 (Mn5Si3 type), P63/mcm): ordered moment 1.55 μB (for Fe, 0 K, 6g site)."], "ground_state": {"method": "r²SCAN", "program": "dft", "energy_above_hull_meV_per_atom": 38, "magnetic_order": "antiferromagnetic"}, "notes_on_the_results": {"notes": ["It isn't an altermagnet, since a translation takes one spin's atoms to the other's, which makes the two spins' bands the same at every k-point. None of the orders that were searched is one.", "The remaining notes are on the crystal's structure and ground state.", "Another structure of this formula, a measured one (COD 9009219) in space group P6_3/mcm, lies 31 meV per atom below the crystal."]}}